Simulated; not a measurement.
{"formula": "SnNb3Se6", "space_group": "P6_3/mcm", "property": "relaxed structure and formation energy", "method": {"name": "r²SCAN", "program": "dft", "known_error": "On compounds other than oxides and halides in our tests, it missed measured formation enthalpies by 0.06 eV per atom and volumes by 1.6% on average. Its competing phases and elements may have used any of our builds. Put on one zero, their energies agreed within 0.13 meV per atom in nine of ten, but about one magnetic run in fifty ended in another state."}, "notes": ["A learned potential took the relaxation's first steps, and DFT finished it. No distortion of lower symmetry was looked for, except any that an order of spins or orbitals brings, so the crystal may be unstable against one.", "The values with spin–orbit coupling rest on a further run, with no atom moved. All the others leave it out.", "The hull is built from a list of measured and predicted phases of these elements, in the same method. Most of those were relaxed by a learned potential and then loosely by DFT, which in a few left the potential's cell as it was.", "In our tests the cohesive energies of 22 transition metals missed by 0.4 eV per atom on average, and a compound carries its elements' errors in proportion.", "The states at the Fermi level are averaged over about 0.1 eV.", "A label such as Nb1 counts that element's sites, in the structure's order.", "The formation energy is relative to grey Sn, bcc Nb and trigonal Se."], "caution": "Some of these results are doubtful; see the notes after them.", "structure": {"cell": {"a": 6.071, "c": 15.076}, "sites": [["Sn", "2b", 0, 0, 0], ["Nb", "2a", 0, 0, 0.25], ["Nb", "4c", "1/3", "2/3", 0.25], ["Se", "12k", 0.3364, 0, 0.1404]], "relaxed_in": "r²SCAN", "before_relaxation": {"source": "a guess, made by putting other elements into another crystal's structure, and relaxing or resizing it with learned potentials", "space_group": "P6_3/mcm", "cell": {"a": 6.085, "c": 15.087}, "sites": [["Sn", "2b", 0, 0, 0], ["Nb", "2a", 0, 0, 0.25], ["Nb", "4c", "1/3", "2/3", 0.25], ["Se", "12k", 0.337, 0, 0.1404]]}}, "values": {"formation_energy_eV_per_atom": -0.935, "energy_above_hull_meV_per_atom": 0, "cohesive_energy_eV_per_atom": 4.71, "band_gap_eV": 0.0, "states_at_fermi_level_per_eV_per_atom": 0.34, "unenhanced_sommerfeld_coefficient_mJ_per_K2_per_mol_of_atoms": 0.81, "density_g_per_cm3": 6.01, "volume_Å3_per_atom": 24.06, "magnetic_order": "none", "formation_energy_with_spin_orbit_eV_per_atom": -0.932, "band_gap_with_spin_orbit_eV": 0.0, "states_at_fermi_level_with_spin_orbit_per_eV_per_atom": 0.34, "dimensions_of_bonding": 3, "is_polar": false, "nearest_neighbours_Å": {"Nb–Se": 2.6, "Sn–Se": 2.94}, "neighbours": {"Sn": "6 Se at 2.94 Å", "Nb1": "6 Se at 2.63 Å and 6 Nb at 3.50 Å [NbSe₆ trigonal prism]", "Nb2": "6 Se at 2.60 Å and 6 Nb at 3.50 Å [NbSe₆ trigonal prism]", "Se": "3 Nb (2 at 2.60 and 1 at 2.63 Å) and 1 Sn at 2.94 Å"}, "shortest_distances_of_other_pairs_Å": {"Sn–Nb": 3.77}, "lowest_mixture_of_other_formulas": [{"formula": "Nb5Se8", "space_group": "P6_3/mmc", "share_of_atoms": 0.65, "formation_energy_eV_per_atom": -1.043, "structure_is_by_analogy": true}, {"formula": "SnSe", "space_group": "Pnma", "share_of_atoms": 0.2, "formation_energy_eV_per_atom": -0.455, "structure_is_from": "the Materials Project"}, {"formula": "NbSe2", "space_group": "P6_3/mmc", "share_of_atoms": 0.15, "formation_energy_eV_per_atom": -1.006, "structure_is_from": "the Materials Project"}], "energy_above_that_mixture_meV_per_atom": -15}, "notes_on_the_results": {"notes": ["Through its 6 Se, Sn shares faces with 2 Nb, and corners with 12 Nb. Through its 6 Se, Nb1 shares faces with 2 Sn, and edges with 6 Nb. Through its 6 Se, Nb2 shares edges with 6 Nb, and corners with 6 Sn.", "Another structure of this formula, one built by analogy with a form of SnNb₃S₆, in space group P6_322, is level with the crystal, and has nearly the same volume.", "The relaxed crystal is itself among the listed phases, one built by analogy with a form of SnNb₃S₆.", "No lower state came from starting with parallel or opposed spins."]}, "run_times": {"relaxation_and_ground_state": ["The learned potential PET-MAD, first guess at the structure, which DFT may not use (20 atoms): 14 s on 4 vCPUs (AMD EPYC).", "r²SCAN single point, 2 runs (20 atoms): 23 s (108 k-points, light settings) and 29 s (32 k-points, spin-polarised) on 4 vCPUs (Intel Xeon).", "r²SCAN single point, 10 runs: from 16 s (20 atoms, 108 k-points, spin-polarised, light settings) to 42 s (40 atoms, 54 k-points, spin-polarised, light settings) on 16 vCPUs (Intel Xeon), summing to 4.6 min.", "r²SCAN relaxation (20 atoms, 108 k-points, 4 steps): 13 s on 16 vCPUs (Intel Xeon).", "r²SCAN single point with band energies (20 atoms, 147 k-points, bands at 72 k-points): 25 s on 16 vCPUs (Intel Xeon).", "r²SCAN single point with density of states (20 atoms, 50 k-points, 400-point k-mesh for the density of states): 19 s on 16 vCPUs (Intel Xeon).", "r²SCAN+SOC single point with density of states (20 atoms, 50 k-points, 400-point k-mesh for the density of states): 55 s on 16 vCPUs (Intel Xeon).", "Together these used 1.8 vCPU-hours."]}}